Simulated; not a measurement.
{"formula": "ScPd5Sn", "space_group": "P4/mmm", "property": "Bader charges", "method": {"name": "r²SCAN, with Bader's analysis of the density", "program": "our DFT code", "known_error": "In our tests on over 100 crystals, our DFT code's and VASP's mean charges of an element differed by 0.01 e in the median, and by about 0.3 e at most, in perchlorates, where our DFT code's match a calculation with all the electrons."}, "notes": ["A Bader charge is not an oxidation state: in a salt it's usually smaller, and in an alloy it also counts how the atoms share the space.", "Our own script averages the atoms' charges, and gives any maximum of the density on a bond between two like atoms of a non-metal or metalloid to those atoms.", "Electrons between the atoms, as in an electride, count as an atom's unless the density has a maximum there.", "The values leave out spin–orbit coupling."], "values": {"mean_charges_e": {"Sc": 1.67, "Pd": -0.48, "Sn": 0.75}, "mean_basin_volumes_Å3": {"Sc": 9.9, "Pd": 18.5, "Sn": 17.3}}, "structure": {"cell": {"a": 4.021, "c": 7.408}, "sites": [["Sc", "1a", 0, 0, 0], ["Pd", "1c", 0.5, 0.5, 0], ["Pd", "4i", 0, 0.5, 0.2642], ["Sn", "1d", 0.5, 0.5, 0.5]], "relaxed_in": "r²SCAN", "starting_structure": "a calculated one from the Alexandria database"}, "ground_state": {"method": "r²SCAN", "program": "our DFT code", "energy_above_hull_meV_per_atom": 11, "magnetic_order": "none"}, "run_times": {"this_property": ["Our DFT code, r²SCAN single point with Bader charges (7 atoms, 720 k-points): 19 s on 4 vCPUs (AMD EPYC)."]}}